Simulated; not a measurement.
{"material": "Mg(0001) on Mo₂C(111) (ζ-Fe₂N structure)", "family": "metal films on conducting carbides and nitrides", "design": {"metal": "Mg(0001)", "substrate": "Mo2C(111)"}, "interface": "Mg(0001) on Mo₂C(111) (ζ-Fe₂N structure)", "metal_structure": "hcp", "model": "A clean film on a clean face, at 0 K. It is strained to a common cell with at least six of its atoms to a layer, and never to a smaller one or a multiple of that, even where the two lattices match, so it usually meets the face at many different sites. The work of adhesion is the work to part them, or twice the metal's surface energy if that is less. The contact angle follows from it by the Young–Dupré equation.", "method": "r²SCAN+rVV10 with PAW at 450 eV, in the DFT code. The learned potential PET-MAD searched for the face's reconstruction and the film's placing, and DFT relaxed the lowest that it found, with the ceramic's lower half held and the film's outer layers rigid. There is no dipole correction. Each material's crystal and surface energy, and an insulator's band edges, were calculated once beforehand, and aren't among this design's timed runs.", "check_against_measurements": {"summary": "The work of adhesion was compared with published wetting, mostly read at second hand (Samsonov 1980, Xiao 1996, Nicholas 1998, Frage 2002, and others). Nearly all is of liquid drops, whose works were divided by 0.78, the median ratio of the liquids' measured tensions to the calculated surface energies. Only six pairs on these crystals were scored, too few for a verdict. Changes between Ag, Cu, Co and Ni on TiN were 0.89 J/m² off, against 1.68 for predicting none. The one change of substrate was 2.7 J/m² off, against a single doubtful angle for Co on ZrN, so the least change is supported only for a change of metal. On TiN and TiC, Ag, Cu, Co and Sn came out 0.5 to 1.2 J/m² too high. Pairs that reacted in the laboratory or were disputed were left out, though some are allowed here, such as Co on TiC. The angle was not scored, and the height is unchecked. Those six are all on the rock salt structure. Two that were found later, Cu on Mo₂C and Ag on Ti₂SnC, were missed by 0.1 and 0.2 J/m². The second was calculated to wet fully, so its value is just twice silver's surface energy. The other structures are unchecked, as are films of Sb, Bi and compounds.", "properties": {"work of adhesion": {"bar": "missed, with an error in a change of 1.30 J/m² where at most 0.45 was allowed, on 4 independent changes where 8 were needed", "least_change_taken_as_resolved": "1.5 J/m²"}}}, "known_limit": "The work to part is the strained film's, while the metal's surface energy is the unstrained one. The contact angle, the cap on the work of adhesion and any interface energy therefore mix the two, and may be biased where the strain changes the film's area by over 5%, as it does in this cell. The size of that bias wasn't calculated.", "warnings": ["To fit the cell, the film is strained by over 7% in one direction, far more than a thick film would hold. The work to part is that strained film's, while the metal's surface energy, which sets the contact angle and caps the work of adhesion, is the unstrained one."], "caution": "Some of these results are doubtful; see the notes after them.", "work_of_adhesion_J_per_m2": 1.33, "work_to_part_J_per_m2": 2.71, "work_to_part_before_sides_relax_J_per_m2": 3.72, "work_to_part_by_PET_MAD_J_per_m2": 2.37, "given_back_as_sides_relax_J_per_m2": {"film": 0.7, "ceramic": 0.31}, "contact_angle_degrees": 0, "metal_surface_energy_J_per_m2": 0.66, "ceramic_surface_energy_mean_of_both_faces_J_per_m2": 3.09, "first_layer_above_highest_ceramic_atom_angstrom": 1.32, "first_layer_to_nearest_ceramic_atom": {"Mg–Mo": {"least_angstrom": 2.85, "mean_angstrom": 2.96, "film_atoms": 12, "film_atoms_near_the_least": 12, "near_means_within_angstrom": 0.35}, "Mg–C": {"least_angstrom": 2.17, "mean_angstrom": 2.91, "film_atoms": 12, "film_atoms_near_the_least": 6, "near_means_within_angstrom": 0.35}}, "in_the_top_angstrom_of_a_cell_of_the_bare_face": "3 Mo and 2 C", "area_angstrom2": 98.0, "film_principal_strains": [0.0128, -0.0818], "angle_as_laid_between_film_shortest_in_plane_bond_and_face_shortest_repeat_degrees": 21.3, "k_mesh": [3, 2, 1], "crystals": ["Mo₂C is indexed in Pbcn, with a = 4.718 Å, b = 6.040 Å, c = 5.197 Å, as DFT relaxed it. It started from the Materials Project's entry mp-1552, which PET-MAD relaxed first."], "structure_relaxed_by_PET_MAD": {"cell_angstrom": [[3.848, 6.978, 0.0], [-10.191, 6.978, 0.0], [0.0, 0.0, 29.107]], "elements": ["Mo", "Mo", "Mo", "Mo", "Mo", "Mo", "C", "C", "C", "C", "Mo", "Mo", "Mo", "Mo", "C", "C", "C", "C", "Mo", "Mo", "Mo", "Mo", "Mo", "Mo", "Mo", "Mo", "Mo", "Mo", "Mo", "Mo", "C", "C", "C", "C", "Mo", "Mo", "Mo", "Mo", "C", "C", "C", "C", "Mo", "Mo", "Mo", "Mo", "Mo", "Mo", "Mo", "Mo", "Mo", "Mo", "Mo", "Mo", "C", "C", "C", "C", "Mo", "Mo", "Mo", "Mo", "C", "C", "C", "C", "Mo", "Mo", "Mo", "Mo", "Mo", "Mo", "Mg", "Mg", "Mg", "Mg", "Mg", "Mg", "Mg", "Mg", "Mg", "Mg", "Mg", "Mg", "Mg", "Mg", "Mg", "Mg", "Mg", "Mg", "Mg", "Mg", "Mg", "Mg", "Mg", "Mg", "Mg", "Mg", "Mg", "Mg", "Mg", "Mg", "Mg", "Mg", "Mg", "Mg", "Mg", "Mg", "Mg", "Mg", "Mg", "Mg", "Mg", "Mg", "Mg", "Mg", "Mg", "Mg", "Mg", "Mg"], "positions_angstrom": [[-7.443, 7.814, 5.5], [-0.423, 7.814, 5.5], [-4.638, 7.441, 6.064], [2.382, 7.441, 6.064], [-2.413, 5.487, 6.278], [-5.585, 12.465, 6.278], [-6.003, 9.079, 6.064], [-2.832, 2.102, 6.064], [2.575, 5.328, 6.086], [-4.445, 5.328, 6.086], [0.549, 5.262, 6.608], [-6.471, 5.262, 6.608], [-7.503, 10.36, 6.91], [-4.332, 3.382, 6.91], [0.608, 3.217, 6.891], [-2.564, 10.195, 6.891], [-0.928, 6.743, 7.039], [-7.948, 6.743, 7.039], [-4.608, 10.121, 7.264], [-1.436, 3.144, 7.264], [-9.464, 8.181, 7.472], [-2.444, 8.181, 7.472], [-6.464, 7.887, 8.03], [0.555, 7.887, 8.03], [2.688, 6.031, 8.271], [-4.332, 6.031, 8.271], [-1.433, 5.739, 8.809], [-4.605, 12.717, 8.809], [0.778, 3.809, 9.06], [-2.394, 10.786, 9.06], [-9.906, 7.17, 9.286], [-2.886, 7.17, 9.286], [-1.3, 3.682, 9.286], [-4.472, 10.659, 9.286], [-6.55, 10.526, 9.51], [-3.379, 3.549, 9.51], [-4.301, 8.643, 9.892], [-1.132, 1.661, 9.887], [-6.37, 8.489, 10.075], [0.641, 8.493, 10.074], [2.197, 4.985, 10.066], [-4.827, 4.981, 10.077], [-8.447, 8.358, 10.252], [-1.436, 8.357, 10.271], [0.758, 6.434, 10.558], [-6.26, 6.431, 10.578], [-6.533, 13.101, 11.036], [-3.367, 6.128, 11.043], [-1.187, 4.318, 11.314], [-4.335, 11.288, 11.331], [1.801, 3.967, 11.868], [-5.227, 3.969, 11.894], [-6.211, 9.008, 12.116], [0.788, 8.994, 12.115], [0.306, 5.395, 12.356], [-6.704, 5.388, 12.403], [-8.312, 8.886, 12.256], [-1.291, 8.891, 12.3], [-0.196, 1.786, 12.521], [-3.364, 8.776, 12.543], [-1.204, 6.868, 12.802], [-8.216, 6.872, 12.789], [3.783, 6.744, 13.091], [-3.246, 6.743, 13.098], [-4.789, 10.2, 13.114], [-1.656, 3.212, 13.076], [1.742, 6.615, 13.248], [-5.289, 6.65, 13.274], [-6.208, 11.666, 13.492], [-3.07, 4.689, 13.513], [-0.217, 4.323, 14.011], [-3.411, 11.372, 14.099], [-1.085, 12.086, 15.824], [-1.158, 9.505, 14.451], [1.748, 11.629, 16.27], [-3.261, 13.943, 15.664], [-5.242, 9.234, 15.049], [0.8, 14.279, 15.234], [-6.185, 14.143, 15.254], [-8.047, 11.967, 15.71], [-4.26, 16.428, 14.34], [-8.455, 16.033, 14.96], [-10.288, 13.78, 15.606], [-6.014, 16.88, 16.474], [-2.577, 12.734, 18.468], [-2.804, 9.898, 17.066], [0.742, 14.014, 18.295], [-4.887, 14.686, 18.3], [-5.224, 11.734, 16.774], [-1.769, 15.742, 18.162], [-7.672, 16.52, 18.639], [-7.734, 13.636, 18.202], [-4.061, 17.64, 18.516], [-0.034, 11.175, 18.572], [-10.475, 15.303, 18.236], [-6.673, 19.329, 18.454], [-1.555, 11.335, 21.044], [-1.988, 8.428, 21.044], [1.427, 12.498, 21.044], [-4.102, 13.079, 21.044], [-4.536, 10.172, 21.044], [-1.121, 14.242, 21.044], [-6.65, 14.824, 21.044], [-7.084, 11.916, 21.044], [-3.669, 15.986, 21.044], [-9.198, 16.568, 21.044], [-9.632, 13.661, 21.044], [-6.217, 17.731, 21.044], [-2.259, 12.885, 23.607], [-2.693, 9.978, 23.607], [0.722, 14.048, 23.607], [-4.807, 14.63, 23.607], [-5.241, 11.722, 23.607], [-1.826, 15.793, 23.607], [-7.355, 16.374, 23.607], [-7.788, 13.467, 23.607], [-4.374, 17.537, 23.607], [0.288, 11.141, 23.607], [-10.336, 15.211, 23.607], [-6.922, 19.281, 23.607]]}, "structure_relaxed_by_DFT": {"cell_angstrom": [[3.848, 6.978, 0.0], [-10.191, 6.978, 0.0], [0.0, 0.0, 29.107]], "elements": ["Mo", "Mo", "Mo", "Mo", "Mo", "Mo", "C", "C", "C", "C", "Mo", "Mo", "Mo", "Mo", "C", "C", "C", "C", "Mo", "Mo", "Mo", "Mo", "Mo", "Mo", "Mo", "Mo", "Mo", "Mo", "Mo", "Mo", "C", "C", "C", "C", "Mo", "Mo", "Mo", "Mo", "C", "C", "C", "C", "Mo", "Mo", "Mo", "Mo", "Mo", "Mo", "Mo", "Mo", "Mo", "Mo", "Mo", "Mo", "C", "C", "C", "C", "Mo", "Mo", "Mo", "Mo", "C", "C", "C", "C", "Mo", "Mo", "Mo", "Mo", "Mo", "Mo", "Mg", "Mg", "Mg", "Mg", "Mg", "Mg", "Mg", "Mg", "Mg", "Mg", "Mg", "Mg", "Mg", "Mg", "Mg", "Mg", "Mg", "Mg", "Mg", "Mg", "Mg", "Mg", "Mg", "Mg", "Mg", "Mg", "Mg", "Mg", "Mg", "Mg", "Mg", "Mg", "Mg", "Mg", "Mg", "Mg", "Mg", "Mg", "Mg", "Mg", "Mg", "Mg", "Mg", "Mg", "Mg", "Mg", "Mg", "Mg"], "positions_angstrom": [[-7.443, 7.814, 5.5], [-0.423, 7.814, 5.5], [-4.638, 7.441, 6.064], [2.382, 7.441, 6.064], [-2.413, 5.487, 6.278], [-5.585, 12.465, 6.278], [-6.003, 9.079, 6.064], [-2.832, 2.102, 6.064], [2.575, 5.328, 6.086], [-4.445, 5.328, 6.086], [0.549, 5.262, 6.608], [-6.471, 5.262, 6.608], [-7.503, 10.36, 6.91], [-4.332, 3.382, 6.91], [0.608, 3.217, 6.891], [-2.564, 10.195, 6.891], [-0.928, 6.743, 7.039], [-7.948, 6.743, 7.039], [-4.608, 10.121, 7.264], [-1.436, 3.144, 7.264], [-9.464, 8.181, 7.472], [-2.444, 8.181, 7.472], [-6.464, 7.887, 8.03], [0.555, 7.887, 8.03], [2.688, 6.031, 8.271], [-4.332, 6.031, 8.271], [-1.433, 5.739, 8.809], [-4.605, 12.717, 8.809], [0.778, 3.809, 9.06], [-2.394, 10.786, 9.06], [-9.906, 7.17, 9.286], [-2.886, 7.17, 9.286], [-1.3, 3.682, 9.286], [-4.472, 10.659, 9.286], [-6.55, 10.526, 9.51], [-3.379, 3.549, 9.51], [-4.294, 8.644, 9.886], [-1.123, 1.663, 9.886], [-6.365, 8.497, 10.079], [0.648, 8.499, 10.076], [2.187, 4.979, 10.072], [-4.832, 4.976, 10.08], [-8.452, 8.369, 10.278], [-1.441, 8.374, 10.29], [0.744, 6.43, 10.54], [-6.272, 6.429, 10.555], [-6.534, 13.098, 11.047], [-3.362, 6.126, 11.047], [-1.19, 4.335, 11.308], [-4.344, 11.313, 11.323], [1.785, 3.993, 11.851], [-5.243, 3.988, 11.863], [-6.222, 9.032, 12.114], [0.78, 9.016, 12.111], [0.292, 5.408, 12.345], [-6.717, 5.401, 12.39], [-8.319, 8.906, 12.273], [-1.297, 8.907, 12.308], [-0.206, 1.803, 12.482], [-3.368, 8.796, 12.499], [-1.21, 6.89, 12.798], [-8.221, 6.89, 12.788], [3.777, 6.759, 13.091], [-3.255, 6.762, 13.087], [-4.788, 10.22, 13.11], [-1.648, 3.237, 13.074], [1.723, 6.671, 13.211], [-5.3, 6.706, 13.223], [-6.222, 11.667, 13.477], [-3.09, 4.681, 13.483], [-0.194, 4.32, 14.001], [-3.372, 11.344, 14.062], [-1.083, 12.106, 15.777], [-1.15, 9.503, 14.463], [1.747, 11.667, 16.225], [-3.276, 13.908, 15.616], [-5.218, 9.229, 15.046], [0.816, 14.303, 15.202], [-6.181, 14.178, 15.24], [-8.059, 11.996, 15.675], [-4.252, 16.433, 14.364], [-8.451, 16.048, 14.972], [-10.291, 13.775, 15.577], [-6.042, 16.951, 16.477], [-2.561, 12.776, 18.458], [-2.819, 9.952, 17.078], [0.676, 14.051, 18.306], [-4.921, 14.69, 18.291], [-5.252, 11.747, 16.768], [-1.834, 15.786, 18.179], [-7.677, 16.502, 18.627], [-7.778, 13.613, 18.236], [-4.138, 17.643, 18.529], [-0.013, 11.188, 18.551], [-10.508, 15.311, 18.238], [-6.751, 19.34, 18.47], [-1.568, 11.325, 21.021], [-2.002, 8.418, 21.021], [1.413, 12.488, 21.021], [-4.116, 13.069, 21.021], [-4.55, 10.162, 21.021], [-1.135, 14.232, 21.021], [-6.664, 14.814, 21.021], [-7.098, 11.906, 21.021], [-3.683, 15.977, 21.021], [-9.212, 16.558, 21.021], [-9.645, 13.651, 21.021], [-6.23, 17.721, 21.021], [-2.273, 12.876, 23.583], [-2.707, 9.968, 23.583], [0.708, 14.038, 23.583], [-4.821, 14.62, 23.583], [-5.254, 11.713, 23.583], [-1.84, 15.783, 23.583], [-7.369, 16.364, 23.583], [-7.802, 13.457, 23.583], [-4.387, 17.527, 23.583], [0.275, 11.131, 23.583], [-10.35, 15.201, 23.583], [-6.935, 19.272, 23.583]]}, "work_of_adhesion_is_capped": "The calculated work to part is larger than the metal's own work of cohesion, so the work of adhesion is the latter. The work to part is the interface's, and a margin of under about 0.1 J/m² doesn't settle which would break first.", "notes_on_the_results": {"warnings": ["The first layer's atoms have moved sideways against one another by 1.1 Å in rms, so that layer has turned or rearranged under the rest of the film, and the results are for that structure. In PET-MAD this placing takes 2.37 J/m² to part, against a median of 2.23 for all 16.", "The first layer has been pulled out of shape. For 1 of its 12 Mg, the nearest atom of the film's other layers is 4.34 Å away, against 3.08 Å as it was laid. Parting the film just behind that layer wasn't calculated.", "The ceramic's top, from which the height is taken, is at its highest Mo, and 0.21 Å above the bare face's. Of the atoms in its outer 1 Å, 6 of 6 Mo have risen by 0.13 to 0.21 Å and 4 of 4 C have sunk by 0.17 to 0.22 Å.", "Relaxed from where they part, the two sides would give 3.03 J/m². The work to part is less, since a side lies lower when it's relaxed as it was first made.", "In every placing that PET-MAD tried, some atom left its layer, so this interface is not abrupt."]}, "run_times": ["search of a film's placings with PET-MAD (120 atoms): 152 s on 16 vCPUs (AMD EPYC).", "r²SCAN+rVV10 relaxation of a slab, 5 runs (48 to 120 atoms): 22 to 380 s each on 16 vCPUs (AMD EPYC)."]}